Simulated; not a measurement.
{"formula": "LaYRh6B4", "space_group": "Pmmm", "property": "Bader charges", "method": {"name": "r²SCAN, with Bader's analysis of the density", "program": "our DFT code", "known_error": "In our tests on over 100 crystals, our DFT code's and VASP's mean charges of an element differed by 0.01 e in the median, and by about 0.3 e at most, in perchlorates, where our DFT code's match a calculation with all the electrons."}, "notes": ["Sites are numbered by element in the order of the structure's list, and are given only where an element's atoms differ by 0.05 e or more.", "A Bader charge is not an oxidation state: in a salt it's usually smaller, and in an alloy it also counts how the atoms share the space.", "Our own script averages the atoms' charges, and gives any maximum of the density on a bond between two like atoms of a non-metal or metalloid to those atoms.", "Electrons between the atoms, as in an electride, count as an atom's unless the density has a maximum there."], "structure": {"cell": {"a": 3.118, "b": 5.447, "c": 9.44}, "sites": [["La", "1a", 0, 0, 0], ["Y", "1g", 0, 0.5, 0.5], ["Rh", "1d", 0.5, 0, 0.5], ["Rh", "1f", 0.5, 0.5, 0], ["Rh", "4v", 0.5, 0.2531, 0.255], ["B", "2q", 0, 0, 0.3342], ["B", "2r", 0, 0.5, 0.1677]], "relaxed_in": "r²SCAN", "starting_structure": "a calculated one from the Materials Project"}, "values": {"mean_charges_e": {"La": 1.49, "Y": 1.75, "Rh": -0.46, "B": -0.12}, "charges_of_unlike_sites_e": {"Rh1": -0.49, "Rh2": -0.42, "Rh3": -0.46}, "mean_basin_volumes_Å3": {"La": 18.4, "Y": 14.0, "Rh": 16.0, "B": 8.0}}, "ground_state": {"method": "r²SCAN", "program": "our DFT code", "energy_above_hull_meV_per_atom": 20, "magnetic_order": "none"}, "run_times": {"this_property": ["Our DFT code, r²SCAN single point with Bader charges (12 atoms, 560 k-points): 33 s on 4 vCPUs (AMD EPYC)."]}}